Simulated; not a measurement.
{"formula": "Li3SnSiO4(BO3)", "space_group": "P2_1/m", "property": "electric field gradients and quadrupole couplings", "method": {"name": "r²SCAN", "program": "dft", "known_error": "In our tests on 74 crystals, 83 quadrupole couplings of various elements lay typically 10% from the measured ones, and within 25% four times in five, though small ones can be far off."}, "notes": ["The gradients are for atoms at rest. Vzz is the tensor's principal value of largest size. A coupling is the size of eQVzz/h, for the isotope's tabulated quadrupole moment Q (Stone, IAEA, INDC(NDS)-0833, 2021). A site's number counts its element's sites in the structure's order.", "Spin–orbit coupling is left out, which can move the gradients at and beside Sn. In our tests it moved some heavy elements' by next to nothing, and Bi's in Bi₂Se₃ by over half.", "The remaining notes are on the crystal's structure and ground state.", "The gap in r²SCAN is typically 20 to 30% too narrow, by our tests."], "caution": "Some of these results are doubtful; see the notes after them.", "values": {"sites": {"Li1": {"Vzz_1e21_V_per_m2": -0.27, "asymmetry": 0.46, "isotope": "7Li", "quadrupole_coupling_size_MHz": 0.259, "highest_NQR_line_MHz": 0.134}, "Li2": {"Vzz_1e21_V_per_m2": 0.24, "asymmetry": 0.87, "isotope": "7Li", "quadrupole_coupling_size_MHz": 0.234, "highest_NQR_line_MHz": 0.131}, "Sn": {"Vzz_1e21_V_per_m2": 5.71, "asymmetry": 0.27}, "Si": {"Vzz_1e21_V_per_m2": -1.02, "asymmetry": 0.43}, "B": {"Vzz_1e21_V_per_m2": 2.66, "asymmetry": 0.34, "Vzz_axis": "along b", "isotope": "11B", "quadrupole_coupling_size_MHz": 2.61, "highest_NQR_line_MHz": 1.33}, "O1": {"Vzz_1e21_V_per_m2": 7.94, "asymmetry": 0.03, "isotope": "17O", "quadrupole_coupling_size_MHz": 4.92, "highest_NQR_line_MHz": 1.47}, "O2": {"Vzz_1e21_V_per_m2": 5.06, "asymmetry": 0.23, "isotope": "17O", "quadrupole_coupling_size_MHz": 3.13, "highest_NQR_line_MHz": 0.93}, "O3": {"Vzz_1e21_V_per_m2": 6.92, "asymmetry": 0.46, "isotope": "17O", "quadrupole_coupling_size_MHz": 4.28, "highest_NQR_line_MHz": 1.24}, "O4": {"Vzz_1e21_V_per_m2": -5.91, "asymmetry": 0.6, "isotope": "17O", "quadrupole_coupling_size_MHz": 3.66, "highest_NQR_line_MHz": 1.03}, "O5": {"Vzz_1e21_V_per_m2": 5.03, "asymmetry": 0.39, "isotope": "17O", "quadrupole_coupling_size_MHz": 3.11, "highest_NQR_line_MHz": 0.909}, "O6": {"Vzz_1e21_V_per_m2": 6.41, "asymmetry": 0.55, "isotope": "17O", "quadrupole_coupling_size_MHz": 3.97, "highest_NQR_line_MHz": 1.13}}}, "structure": {"cell": {"a": 5.112, "b": 6.495, "c": 8.403, "beta": 96.23}, "sites": [["Li", "2e", 0.2184, 0.25, 0.0993], ["Li", "4f", 0.2736, 0.5162, 0.7515], ["Sn", "2e", 0.7925, 0.25, 0.68], ["Si", "2e", 0.2625, 0.25, 0.4197], ["B", "2e", 0.6839, 0.25, 0.9678], ["O", "2e", 0.1434, 0.25, 0.5896], ["O", "2e", 0.4977, 0.25, 0.8306], ["O", "2e", 0.5836, 0.25, 0.4588], ["O", "2e", 0.6097, 0.25, 0.1162], ["O", "2e", 0.9407, 0.25, 0.9272], ["O", "4f", 0.1622, 0.0597, 0.3027]], "relaxed_in": "r²SCAN", "starting_structure": "a calculated one from the Alexandria database"}, "ground_state": {"method": "r²SCAN", "program": "dft", "energy_above_hull_meV_per_atom": 69, "magnetic_order": "none"}, "notes_on_the_results": {"notes": ["By Löwdin's projections, B's p orbital along the axis of Vzz holds 0.57 electrons, and the two across it 0.64 each on average. These counts move charge from anions to cations, so they compare only between sites with like neighbours, and to about 0.03 electron. In our tests an imbalance of under 0.2 electron followed the gradient poorly.", "Where the asymmetry is near 1, Vzz's sign and axis say little."]}, "run_times": {"this_property": ["r²SCAN single point with electric field gradients (26 atoms, 144 k-points): 9 s on 16 vCPUs (Intel Xeon).", "r²SCAN single point (26 atoms, 144 k-points): 20 s on 16 vCPUs (Intel Xeon).", "Together these used 7.7 vCPU-minutes."]}}